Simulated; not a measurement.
{"formula": "Sr2BiScO6", "space_group": "P2_1/c", "property": "point defect", "of": {"defect": "Sc on Bi's site"}, "method": {"name": "HSE06 supercell at one k-point, with the atoms held where r²SCAN left them after a search in PBEsol, and corrected for its size", "program": "VASP 6.6.1, with our DFT code for the band gap and the permittivities, and pydefect 0.10.1 for the correction", "known_error": "This sort of defect wasn't checked systematically, but donors' levels deeper than 0.1 eV were 0.3 eV from measured ones on average, and anion vacancies' 0.5 eV; it binds localised holes less deeply than our study in r²SCAN, by up to 2 eV in the widest gaps."}, "notes": ["Charges from +4 to −2 were calculated, in a supercell of 80 atoms whose images lie 11.6 Å apart. There, at one mean-value k-point, away from Γ, VASP relaxed 23 defect structures with PBEsol, and then, with r²SCAN, the best at each charge that the defect held. A relaxation stops, often at its first step in the second functional, once it is predicted to gain under 4 meV more in the first or 8 meV in the second, and that gain is counted. One that runs out of steps may have up to 50 meV left. The size correction (after Kumagai and Oba) uses a static permittivity of 19 to 22 by axis.", "In such a compound of Bi, HSE06's gap may be too wide as well as too narrow, and the levels' depths err with it.", "The remaining notes are on the crystal's structure and ground state.", "The gap in r²SCAN is typically 20 to 30% too narrow, by our tests."], "caution": "Some of these results are doubtful; see the notes after them.", "values": {"host_band_gap_eV": 3.71, "stable_charges": null, "transition_levels": [{"charges": "+1/0", "above_valence_band_eV": null, "below_conduction_band_eV": null}, {"charges": "0/-2", "above_valence_band_eV": 1.34, "below_conduction_band_eV": 2.36}]}, "structure": {"cell": {"a": 5.784, "b": 5.827, "c": 10.031, "beta": 125.2}, "sites": [["Sr", "4e", 0.2572, 0.0334, 0.7501], ["Bi", "2a", 0, 0, 0], ["Sc", "2d", 0.5, 0, 0.5], ["O", "4e", 0.1758, 0.0187, 0.2499], ["O", "4e", 0.2512, 0.7135, 0.0391], ["O", "4e", 0.3257, 0.2134, 0.0391]], "relaxed_in": "r²SCAN", "starting_structure": "a calculated one from the Alexandria database"}, "ground_state": {"method": "r²SCAN", "program": "our DFT code", "energy_above_hull_meV_per_atom": 0, "magnetic_order": "none"}, "notes_on_the_results": {"notes": ["VASP then ran HSE06 on seven of the defect's structures and on the perfect cell, with the atoms held. Those are the states that were stable in r²SCAN or might become so, and the hybrid hasn't tested any other charge. The valence-band top is the perfect cell's highest level, moved by r²SCAN's step from its k-point to the true top, and the gap of 3.7 eV is HSE06's by our DFT code. These values leave out spin–orbit coupling, which widens the ground state's gap by 0.04 eV.", "The study in r²SCAN has these doubts. At a charge of +3, but for the move of the valence-band top to HSE06's, holes are bound hardly more deeply than in the perfect crystal, if at all, and may lie on the host. So that charge isn't counted. At a charge of +1, but for the move of the valence-band top to HSE06's, holes are bound hardly more deeply than in the perfect crystal, if at all, and may lie on the host. So that charge isn't counted. The closed shell at a charge of +2 came out unstable beside a stable open one, from whose structure it wasn't started. So a lower form or spin of it may have been missed, and its energy and levels aren't settled. By this method a hole also traps itself in the perfect crystal, by 0.48 eV, so no more than the rest of its depth binds it to the defect. Whether a charge more positive than 0 is stable isn't known, since that turns on an energy that this method can't give. The hybrid ran only on its structures, so a level beside a charge of +3, +2 and +1 isn't settled here either.", "A carrier that is widely spread in r²SCAN isn't shown to be localised in the hybrid. In so small a cell its exchange with itself and the size correction then make its level too deep, so that isn't settled.", "A charge of +3 isn't counted, since its last carriers may belong to the host, and stay near the defect only in so small a cell. But it may be a real state of the defect.", "As the Fermi level rises through the gap, the defect's charge seems to go from +3 to +1, then 0, then −2. (+3/+1) isn't settled, and came out 0.15 eV above the valence-band top and 3.56 eV below the conduction-band bottom. It takes more than one electron at once (negative U), and there the charge +2 lies 0.42 eV higher. (+1/0) isn't settled, and came out 0.71 eV above the valence-band top and 2.99 eV below the conduction-band bottom. (0/−2) lies 1.34 eV above the valence-band top and 2.36 eV below the conduction-band bottom. It takes more than one electron at once (negative U), and there the charge −1 lies 0.22 eV higher.", "Counting from the valence-band top, the study from r²SCAN's energies, in the same gap, has (+3/+1) at 0.18 eV; (+1/0) at 1.04 eV; (0/−1) unsettled at 1.05 eV; (−1/−2) at 1.33 eV. That study's energy at a charge of −1 isn't plain r²SCAN's, whose self-interaction tends to spread a carrier. The trapped hole's energy is taken from its orbital, as calculated in the same structure without that carrier. Not all of that study's levels are settled.", "At a charge of −2, it has 6 O at 2.12 Å, where Bi had 6 O at 2.10 Å. At a charge of 0, it has 6 O at 2.00 to 2.17 Å, where Bi had 6 O at 2.10 Å, and one O atom has moved 1.0 Å off its site. At a charge of +1, with one unpaired electron and 47% of the atoms' spin on one O, it has 6 O at 1.98 to 2.16 Å, where Bi had 6 O at 2.10 Å, and one O atom has moved 1.0 Å off its site. At a charge of +3, with three unpaired electrons and 67% of the atoms' spin on five O, it has 6 O at 1.98 to 2.17 Å, where Bi had 6 O at 2.10 Å, and one O atom has moved 1.1 Å off its site.", "At a charge of +3, HSE06 leaves a force of 2.1 eV/Å, net of any in the perfect cell, on an atom, so that state might gain up to some tenths of an eV by relaxing. With self-interaction taken out, the study in r²SCAN traps a hole 1.33 eV from the valence-band top, at a charge of −1. Methods can differ by half an eV or more on such a carrier, even on one structure.", "Where Sc has a partly filled d or f shell, its levels are less sure, since its structures and spins are r²SCAN's, and a hybrid too can misplace such a shell. That near the valence-band top, and at so high a charge, (+3/+1) may not lie in the gap at all, given the error of the correction for the cell's size.", "Each charge's spin was chosen in PBEsol, at a k-point that splits degenerate levels, so a higher one may be the true one. This Sc has no valence electron left to give once the defect's charge is −2, so at 0 the further holes are on the host's atoms, some of which may have formed a new bond. Only the nearest neighbours are listed, so longer bonds may be left out."]}, "run_times": {"this_property": ["Our DFT code, r²SCAN single point (20 atoms, 36 k-points): 10 s on 4 vCPUs (Intel Xeon).", "Our DFT code, HSE06 single point with band energies (20 atoms, 36 k-points, bands at 5 k-points): 91 s on 16 vCPUs (Intel Xeon).", "Our DFT code, r²SCAN single point with band energies (20 atoms, 64 k-points, bands at 4 k-points): 52 s on 4 vCPUs (Intel Xeon).", "Our DFT code, r²SCAN DFPT Γ-point phonons, permittivity and Born charges with their ground state (20 atoms, 60 k-points, 144-point k-mesh for the field's response in a reduced basis): 12 min on 16 vCPUs (Intel Xeon).", "pydefect, finite-size charge corrections, 38 runs: 2 to 3 s each on 4 vCPUs, summing to 92 s.", "Its runs, timed or not, include those on the perfect crystal, and the semilocal search for the defect's structures."]}}